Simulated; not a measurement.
{"film": "amorphous In–Ga–Zn oxide (In:Ga:Zn = 5:1:6)", "defect": "none", "method": "Plane-wave PAW DFT in VASP 6.6.1, with the potentials In_d, Ga_d_GW, Zn, O and H, at 450 eV, in a periodic amorphous cell of about 72 metal atoms, made self-consistent at the one k-point (¼, ¼, ¼). Each run begins with a rough one in PBEsol, which in a charged cell gives a BRMIX warning, as it starts from neutral atoms. Every run is a single point at a structure that r²SCAN relaxed in our DFT code, in a cell that a learned potential had quenched. r²SCAN and LAK are meta-GGAs, and HSE06 is a screened hybrid. A quadrupole coupling, as NMR sees it, is C_Q = eQV_zz/h, where V_zz is the largest principal value in size of the electric field gradient at the nucleus, with the atoms at rest and no spin. η is that tensor's asymmetry, from 0 to 1, and near 1 the sign of C_Q means little. Q is 2.85783 for ²H, −25.58 for ¹⁷O, 772 for ¹¹⁵In, 107 for ⁷¹Ga and 122 for ⁶⁷Zn, in mb (Pyykkö, Mol. Phys. 116, 1328, 2018), the last good to 8%. The cores are frozen, so their polarisation is left out. Semicore r²SCAN frees the s and p shells under the metals' d shells, with their _sv_GW potentials at 520 eV. In, Ga and Zn count as bonded to O within 2.65, 2.35 and 2.5 Å, and to H within 2.45, 2.2 and 2.25, and H to O within 1.3.", "film's_making": "The film is modelled by 7 cubic, periodic and stoichiometric cells of 162 atoms, with no surface and no hydrogen of their own. A learned potential cooled each from a melt, at 10 K/ps from 1,900 to 700 K, at no pressure. 1 more of this film's cells was dropped for beginning to crystallise. r²SCAN relaxed the cells to zero pressure, though a cube keeps a shear stress of about 1 GPa, and aged them: it put a vacancy (neutral, and +2) or a proton at each O, or a hydride beside each metal atom, relaxed, undid that and relaxed again, and kept any form that was over 0.04 eV lower with no O–O or metal–metal bond. A wider search can still find lower ones. A sputtered or ALD film isn't made so, and its structure may differ.", "known_errors": "Against PySCF's r²SCAN with all electrons in 11 small molecules, the gradients at In, Ga and Zn were on average 10 to 12% too small with the usual potentials, and 2 to 4% with semicore ones, which free the next s and p shells. With either they were about 4% too small at O, and 3% too large at H. In four cells of amorphous InGaZnO₄, semicore potentials raised In's by 10%, Ga's by 9% and Zn's by 4%. No value here is corrected for that. In five defects' cells with the usual potentials, a cutoff of 600 eV or four k-points moved an element's in r²SCAN by under 1% on average. No larger cell was tried, and no second code has repeated a film.", "lab_check": "Against seven measured couplings of Zn, Ga and O in crystalline oxides and hydroxides, r²SCAN's median miss was 20%, which misses our bar of 15%, LAK's 20% and HSE06's 18%. r²SCAN's were 20 to 26% too small at three Ga, 43% at the one Zn, and up to 17% too large at three O. With semicore potentials, which we tried afterwards, its median miss was 18%. We found none at In or H, or in a film.", "series": "Quadrupole couplings: perfect cells of amorphous In–Ga–Zn oxide (In:Ga:Zn = 5:1:6)", "cell": {"name": "cell 6", "atoms": "In30 Ga6 Zn36 O90", "side_Å": 12.75, "film's_density_g/cm³": 6.14}, "¹¹⁵In": {"columns": "the atom (and its neighbours), its shortest and longest bonds in Å, C_Q in MHz in r²SCAN, LAK, HSE06 and semicore r²SCAN, and η in r²SCAN", "rows": ["0 (5 O) 2.05 2.29 277 274 294 304 0.97", "1 (6 O) 2.14 2.35 81 80 84 -90 0.89", "2 (5 O) 2.08 2.19 176 174 185 191 0.57", "3 (6 O) 2.13 2.21 119 118 127 123 0.47", "4 (6 O) 2.05 2.40 -329 -328 -347 -333 0.19", "5 (5 O) 2.07 2.28 284 280 301 317 0.87", "6 (5 O) 2.07 2.24 -151 -150 -160 -164 0.64", "7 (6 O) 2.10 2.27 -63 -63 -68 -72 0.07", "8 (5 O) 2.07 2.23 281 276 296 318 0.96", "9 (6 O) 2.10 2.25 -138 -138 -147 -174 1.00", "10 (6 O) 2.09 2.40 -158 -156 -166 166 0.89", "11 (6 O) 2.11 2.30 -199 -197 -210 -216 0.62", "12 (5 O) 2.03 2.25 -206 -205 -218 -221 0.81", "13 (5 O) 2.12 2.34 246 243 257 261 0.43", "14 (5 O) 2.09 2.20 -124 -121 -132 -142 0.66", "15 (5 O) 2.09 2.29 207 205 219 225 0.51", "16 (5 O) 2.02 2.55 -415 -411 -438 -445 0.23", "17 (5 O) 2.09 2.36 -188 -187 -199 -203 0.50", "18 (6 O) 2.11 2.34 -118 -119 -125 -137 0.69", "19 (6 O) 2.07 2.31 -202 -202 -213 -208 0.50", "20 (6 O) 2.07 2.58 249 245 260 271 0.56", "21 (5 O) 2.10 2.29 -223 -223 -239 -258 0.48", "22 (5 O) 2.04 2.17 43 42 46 44 0.67", "23 (5 O) 2.05 2.39 -121 -118 -127 -141 0.57", "24 (5 O) 2.08 2.19 43 42 45 53 0.57", "25 (6 O) 2.13 2.24 137 136 143 142 0.14", "26 (5 O) 2.03 2.50 284 282 300 287 0.83", "27 (5 O) 2.08 2.38 296 291 315 328 0.33", "28 (6 O) 2.09 2.52 241 239 253 260 0.67", "29 (6 O) 2.09 2.32 -153 -152 -162 -168 0.73"], "mean_size_of_C_Q_MHz": {"all": {"r²SCAN": 192, "LAK": 190, "HSE06": 203, "semicore r²SCAN": 209}, "the 17 with 5 O": {"r²SCAN": 210, "LAK": 207, "HSE06": 222, "semicore r²SCAN": 230}, "the 13 with 6 O": {"r²SCAN": 168, "LAK": 167, "HSE06": 177, "semicore r²SCAN": 181}}}, "⁷¹Ga": {"columns": "the atom (and its neighbours), its shortest and longest bonds in Å, C_Q in MHz in r²SCAN, LAK, HSE06 and semicore r²SCAN, and η in r²SCAN", "rows": ["30 (4 O) 1.79 1.92 19.2 19.3 20.3 20.5 0.79", "31 (4 O) 1.82 1.88 -9.1 -9.1 -9.7 -10.1 0.18", "32 (4 O) 1.82 1.97 25.1 25.4 26.0 27.1 0.49", "33 (4 O) 1.81 1.88 10.6 10.7 11.2 11.3 0.42", "34 (4 O) 1.79 1.95 21.1 21.1 22.1 23.0 0.69", "35 (5 O) 1.82 2.16 16.7 17.1 17.5 17.6 0.79"], "mean_size_of_C_Q_MHz": {"all": {"r²SCAN": 17.0, "LAK": 17.1, "HSE06": 17.8, "semicore r²SCAN": 18.3}, "the 5 with 4 O": {"r²SCAN": 17.0, "LAK": 17.1, "HSE06": 17.9, "semicore r²SCAN": 18.4}}}, "⁶⁷Zn": {"columns": "the atom (and its neighbours), its shortest and longest bonds in Å, C_Q in MHz in r²SCAN, LAK, HSE06 and semicore r²SCAN, and η in r²SCAN", "rows": ["36 (4 O) 1.91 2.13 36.7 37.4 37.0 38.7 0.48", "37 (4 O) 1.90 1.99 22.0 22.3 22.5 21.9 0.26", "38 (4 O) 1.89 2.14 -27.0 -27.2 -28.1 -27.2 0.68", "39 (4 O) 1.88 2.02 24.5 25.0 24.8 25.9 0.42", "40 (4 O) 1.91 1.98 -7.9 -8.1 -8.3 -8.6 0.29", "41 (4 O) 1.91 2.03 30.2 30.7 30.7 31.8 0.52", "42 (4 O) 1.96 2.12 17.0 17.4 17.3 17.5 0.21", "43 (4 O) 1.96 2.06 20.6 21.1 21.1 21.8 0.32", "44 (4 O) 1.89 2.08 17.4 17.9 18.1 17.6 0.86", "45 (4 O) 1.93 1.99 26.3 26.8 26.7 26.8 0.38", "46 (4 O) 1.88 2.09 -25.9 -26.1 -27.3 -26.9 0.28", "47 (4 O) 1.92 2.12 40.2 41.0 40.3 43.4 0.40", "48 (4 O) 1.93 2.02 18.5 18.8 18.7 19.3 0.56", "49 (5 O) 1.99 2.27 14.0 14.4 14.3 14.6 0.26", "50 (5 O) 1.98 2.47 -22.6 -23.2 -23.4 -23.5 0.77", "51 (4 O) 1.93 2.12 22.9 23.4 23.2 23.4 0.44", "52 (4 O) 1.92 2.03 -20.3 -20.5 -21.0 -19.7 0.89", "53 (4 O) 1.97 2.02 29.4 30.0 29.5 32.0 0.31", "54 (4 O) 1.93 2.11 29.4 29.9 29.7 31.0 0.36", "55 (4 O) 1.90 1.98 18.3 18.5 18.8 18.3 0.70", "56 (4 O) 1.90 2.12 28.1 28.7 29.0 28.7 0.56", "57 (4 O) 1.91 2.15 26.8 27.3 27.1 27.4 0.28", "58 (4 O) 1.95 1.98 8.0 8.2 8.1 -7.7 0.86", "59 (5 O) 2.01 2.17 14.9 15.2 14.9 16.2 0.59", "60 (4 O) 1.94 2.12 19.1 19.4 19.4 19.6 0.33", "61 (5 O) 2.01 2.38 -22.5 -23.1 -23.3 -23.8 0.99", "62 (4 O) 1.94 2.05 20.6 21.0 21.0 22.4 0.12", "63 (5 O) 1.99 2.27 13.0 13.4 13.0 13.2 0.69", "64 (4 O) 1.88 2.03 -22.5 -22.8 -23.6 -22.8 0.30", "65 (4 O) 1.92 2.01 29.6 30.0 29.8 31.5 0.58", "66 (4 O) 1.92 2.03 12.4 12.7 12.8 12.7 0.81", "67 (4 O) 1.96 2.00 15.9 16.2 16.0 16.9 0.36", "68 (4 O) 1.90 2.00 -12.9 -13.1 -13.4 -13.7 0.78", "69 (4 O) 1.97 2.01 14.7 14.9 14.8 16.2 0.59", "70 (4 O) 1.97 2.03 -8.2 -8.4 -8.6 -8.8 0.20", "71 (4 O) 1.94 2.05 19.7 20.0 19.8 20.5 0.33"], "mean_size_of_C_Q_MHz": {"all": {"r²SCAN": 21.1, "LAK": 21.5, "HSE06": 21.5, "semicore r²SCAN": 22.0}, "the 31 with 4 O": {"r²SCAN": 21.7, "LAK": 22.1, "HSE06": 22.1, "semicore r²SCAN": 22.6}, "the 5 with 5 O": {"r²SCAN": 17.4, "LAK": 17.8, "HSE06": 17.8, "semicore r²SCAN": 18.3}}}, "¹⁷O": {"columns": "the atom (and its neighbours), its shortest and longest bonds in Å, C_Q in MHz in r²SCAN, LAK, HSE06 and semicore r²SCAN, and η in r²SCAN", "rows": ["72 (In2Ga) 1.81 2.13 4.66 4.31 4.87 4.64 0.46", "73 (In2Ga2) 1.87 2.40 3.03 2.92 3.12 3.03 0.21", "74 (In4) 2.08 2.32 1.89 1.82 1.93 1.87 0.36", "75 (In3Zn) 2.05 2.24 2.41 2.27 2.48 2.40 0.88", "76 (In3Ga) 2.09 2.23 -2.09 -2.06 -2.14 -2.08 0.21", "77 (Zn4) 1.90 2.05 3.02 -2.82 3.14 3.01 0.94", "78 (InZn3) 1.96 2.13 2.51 2.37 2.63 2.49 0.72", "79 (InGaZn2) 1.88 2.29 -2.13 -2.08 -2.19 -2.14 0.90", "80 (In2GaZn) 1.95 2.27 2.21 2.15 2.30 2.20 0.91", "81 (In2GaZn) 1.82 2.25 3.49 3.32 3.60 3.48 0.75", "82 (InZn3) 1.98 2.11 -3.13 -2.95 -3.36 -3.13 0.50", "83 (In3) 2.06 2.11 4.90 4.57 5.15 4.89 0.66", "84 (In2Zn2) 2.00 2.50 2.31 2.20 2.40 2.29 0.57", "85 (InGaZn) 1.79 2.05 5.04 4.59 5.28 5.04 0.43", "86 (In2Zn) 1.99 2.09 4.06 3.77 4.25 4.05 0.25", "87 (In4) 2.16 2.26 1.80 1.63 1.93 1.80 0.89", "88 (InGaZn2) 1.92 2.15 -2.14 -1.97 -2.30 -2.15 0.80", "89 (In2Zn2) 1.97 2.24 1.88 1.78 1.96 1.89 0.81", "90 (InZn3) 1.93 2.16 2.51 2.33 2.66 2.51 0.49", "91 (In3Zn) 2.02 2.18 2.05 1.90 2.24 2.05 0.77", "92 (In2Ga) 1.85 2.17 3.28 2.99 3.56 3.29 0.05", "93 (In3Zn) 1.96 2.25 -1.98 -1.86 -2.14 -1.98 0.88", "94 (In2Zn2) 1.93 2.24 -1.92 -1.75 -2.14 -1.94 0.40", "95 (In2Zn2) 1.93 2.19 1.52 1.41 1.64 1.52 0.53", "96 (Zn4) 1.94 2.00 -2.00 -1.87 -2.09 -1.99 0.63", "97 (In2Zn2) 2.06 2.17 -1.94 -1.82 -2.08 -1.94 0.82", "98 (In3Zn) 2.06 2.36 3.82 3.47 4.08 3.82 0.36", "99 (In2Zn2) 1.96 2.30 -3.39 -3.20 -3.61 -3.40 0.64", "100 (In4) 2.11 2.39 -3.40 -3.12 -3.62 -3.37 0.45", "101 (Zn4) 1.90 2.07 -2.14 -2.07 -2.18 -2.14 0.48", "102 (In2Zn2) 1.95 2.31 -2.93 -2.70 -3.10 -2.92 0.82", "103 (InZn3) 1.98 2.19 2.78 2.67 2.86 2.77 0.76", "104 (In2Zn2) 1.99 2.47 3.15 2.89 3.38 3.16 0.74", "105 (InZn3) 1.93 2.16 1.63 1.50 1.75 1.63 0.80", "106 (GaZn2) 1.82 1.98 3.99 3.73 4.16 3.99 0.70", "107 (In4) 2.16 2.24 -1.52 -1.39 -1.64 -1.51 0.50", "108 (InZn3) 1.96 2.15 -2.25 -2.18 -2.34 -2.24 0.70", "109 (Zn4) 1.96 2.04 -2.47 -2.33 -2.56 -2.46 0.80", "110 (In2Zn2) 2.00 2.40 -1.21 -1.14 -1.35 -1.22 0.66", "111 (In4) 2.13 2.38 -2.36 -2.22 -2.50 -2.36 0.17", "112 (InGaZn2) 1.93 2.25 -1.51 -1.45 -1.56 -1.51 0.27", "113 (In4) 2.09 2.35 3.14 2.94 3.35 3.13 0.64", "114 (In3Zn) 2.12 2.20 -2.54 -2.40 -2.66 -2.51 0.67", "115 (InZn2) 1.91 2.12 3.51 3.21 3.72 3.52 0.58", "116 (GaZn3) 1.89 2.12 -2.19 -2.08 -2.32 -2.20 0.34", "117 (InZn3) 1.92 2.18 -1.73 -1.58 -1.78 -1.73 0.57", "118 (In3) 2.11 2.20 3.68 3.29 4.00 3.69 0.34", "119 (In2Zn2) 2.00 2.52 6.41 6.03 6.67 6.40 0.06", "120 (In2Zn2) 1.99 2.31 5.91 5.50 6.15 5.89 0.15", "121 (In3) 2.09 2.13 4.21 3.77 4.53 4.22 0.66", "122 (InZn3) 1.99 2.17 -5.11 -4.91 -5.37 -5.10 0.39", "123 (InZn3) 1.94 2.14 1.27 1.22 1.33 1.27 0.96", "124 (In2Zn) 1.95 2.11 -5.09 -4.85 -5.38 -5.06 0.87", "125 (GaZn2) 1.84 1.98 5.15 4.89 5.29 5.15 0.81", "126 (InZn3) 1.92 2.27 1.13 1.09 1.17 1.13 0.92", "127 (In3Zn) 1.99 2.20 3.20 3.02 3.39 3.20 0.36", "128 (In2GaZn) 1.84 2.22 -3.22 -3.06 -3.38 -3.23 0.25", "129 (In2GaZn) 1.88 2.25 1.80 1.71 1.85 1.80 1.00", "130 (InZn2) 1.90 2.09 -3.18 -2.96 -3.38 -3.17 0.73", "131 (In3Zn) 1.98 2.30 1.48 1.40 -1.66 -1.48 1.00", "132 (InGaZn2) 1.89 2.27 -2.70 -2.56 -2.82 -2.71 0.64", "133 (In3) 2.09 2.23 4.58 4.18 4.88 4.59 0.82", "134 (GaZn2) 1.79 1.97 4.33 4.05 4.49 4.33 0.45", "135 (In2Zn2) 2.03 2.20 -1.07 -1.03 -1.08 -1.06 0.47", "136 (In4) 2.02 2.58 3.51 3.21 3.75 3.50 0.56", "137 (In3Zn) 2.04 2.31 2.83 2.63 3.01 2.83 0.20", "138 (In2Zn2) 1.99 2.27 4.47 4.12 4.71 4.46 0.70", "139 (In2Zn) 1.94 2.11 4.17 3.79 4.41 4.16 0.70", "140 (GaZn2) 1.82 1.94 3.06 2.81 3.22 3.07 0.84", "141 (In2Zn2) 1.99 2.34 -2.08 -1.93 -2.12 -2.07 0.76", "142 (In3) 2.07 2.16 2.80 2.59 2.98 2.78 0.81", "143 (InZn2) 1.92 2.11 4.41 4.09 4.65 4.40 0.88", "144 (In3Ga) 1.90 2.29 -2.07 -1.95 -2.19 -2.07 0.79", "145 (Zn4) 1.91 2.01 1.30 1.24 1.30 1.30 0.60", "146 (GaZn2) 1.81 1.94 3.91 3.63 4.07 3.92 0.56", "147 (In3Zn) 2.01 2.55 1.03 0.96 1.05 1.02 0.50", "148 (In3) 2.03 2.24 4.59 4.21 4.83 4.59 0.42", "149 (InGaZn2) 1.88 2.27 -2.55 -2.44 -2.71 -2.57 0.58", "150 (In2Zn2) 2.00 2.34 -2.69 -2.51 -2.84 -2.68 0.98", "151 (In2Zn3) 1.98 2.38 2.65 2.50 2.81 2.64 0.47", "152 (InGaZn) 1.82 2.10 5.31 5.04 5.49 5.32 0.45", "153 (In2Zn2) 1.96 2.29 -2.31 -2.20 -2.42 -2.30 0.33", "154 (InZn2) 1.88 2.12 3.47 3.24 3.66 3.46 0.55", "155 (In2Zn2) 1.97 2.19 -2.50 -2.33 -2.69 -2.50 0.94", "156 (InZn3) 1.93 2.15 -1.72 -1.64 -1.83 -1.72 0.85", "157 (Zn4) 1.88 2.01 2.59 2.49 2.66 2.57 0.69", "158 (In2Zn2) 1.95 2.16 1.84 1.72 1.98 1.84 0.51", "159 (InGaZn) 1.82 2.16 3.10 2.95 3.21 3.10 0.56", "160 (In2Zn2) 1.94 2.15 -3.27 -3.08 -3.46 -3.26 0.38", "161 (InGaZn) 1.84 2.15 3.05 2.84 3.20 3.05 0.31"], "mean_size_of_C_Q_MHz": {"all": {"r²SCAN": 2.92, "LAK": 2.73, "HSE06": 3.07, "semicore r²SCAN": 2.91}, "the 24 with 3 metals": {"r²SCAN": 4.06, "LAK": 3.76, "HSE06": 4.28, "semicore r²SCAN": 4.06}, "the 65 with 4 metals": {"r²SCAN": 2.5, "LAK": 2.35, "HSE06": 2.63, "semicore r²SCAN": 2.49}}}, "run_times": ["r²SCAN ground state, with core levels and field gradients, in VASP (162 atoms): 634 s on 16 vCPUs (Intel Xeon).", "LAK ground state, with core levels and field gradients, in VASP (162 atoms): 693 s on 16 vCPUs (AMD EPYC).", "HSE06 ground state, with core levels and field gradients, in VASP (162 atoms): 3,844 s on 16 vCPUs (AMD EPYC).", "semicore r²SCAN ground state, with core levels and field gradients, in VASP (162 atoms): 3,172 s on 16 vCPUs (AMD EPYC)."]}